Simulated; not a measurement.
{"formula": "CuNb4C2S4", "space_group": "P3m1", "property": "orbital make-up of the electronic states", "method": {"name": "r²SCAN+rVV10, with Löwdin's projections of the states", "program": "our DFT code", "known_error": "In our tests on 61 crystals, our DFT code and VASP agreed within 0.05 eV on a centre and 1 point on a share nine times in ten, but another choice of orbitals often changes a share by 10 to 60% of itself, and typically moves a centre by 0.1 eV, or by 0.3 for an early metal's d and 0.7 for a metal's p."}, "notes": ["Our DFT code projects the states on free atoms' orbitals, made orthogonal by Löwdin's method, and our own script averages over energy, so counts and shares are approximate.", "A shell's centre is the mean energy of the middle 80% of its filled states, over all its element's atoms, and its marks are the means around their 10% and 90% points. Its count includes its share of the bonds, so a formally empty shell has one too.", "Energies are from the Fermi level, and states are counted down to −12 eV, or −17 for Nb 4d, C 2p and S 3p. A shell may have gaps between its marks, so its centre is a mean and needn't be a level. Weight in a distant band can pull a mark far out, and the centre too.", "Densities of states are of both spins, and are converged to about 5%, except beside narrow peaks and in dips. Those at the Fermi level are averaged over about 0.1 eV, so beside a steep edge they take in its tail.", "The rest of the states lies in shells that aren't named, such as most elements' outer s, or in no orbital, as between the atoms. Most metals' empty p shells aren't projected on, so their neighbours' counts and shares take in part of that weight."], "values": {"filled_shells": {"Cu 3d": {"electrons_per_atom": 9.7, "centre_eV": -3.12, "lower_mark_eV": -5.2, "upper_mark_eV": -1.8}, "Nb 4d": {"electrons_per_atom": 4.0, "centre_eV": null, "lower_mark_eV": null, "upper_mark_eV": -1.0}, "C 2p": {"electrons_per_atom": 3.2, "centre_eV": -4.59, "lower_mark_eV": -6.1, "upper_mark_eV": -2.4}, "S 3p": {"electrons_per_atom": 4.5, "centre_eV": -4.01, "lower_mark_eV": -6.6, "upper_mark_eV": -1.5}}, "states_at_the_fermi_level_per_eV_per_atom": 0.28, "mean_states_per_eV_per_atom_in_ranges_from_the_fermi_level": {"−1.5 to 0 eV": 0.31, "−0.3 to 0 eV": 0.28, "0 to 0.3 eV": 0.27, "0 to 1.5 eV": 0.29}, "shares_at_the_fermi_level_percent": {"Nb 4d": 61, "S 3p": 26, "C 2p": 6, "Cu 3d": 4, "the rest": 3}, "states_at_the_fermi_level_per_eV_per_atom_of_its_element": {"Cu 3d": 0.11, "Nb 4d": 0.47, "C 2p": 0.094, "S 3p": 0.2}}, "structure": {"cell": {"a": 3.312, "c": 17.659}, "sites": [["Cu", "1a", 0, 0, 0], ["Nb", "1a", 0, 0, 0.1705], ["Nb", "1a", 0, 0, 0.6527], ["Nb", "1b", "1/3", "2/3", 0.3008], ["Nb", "1b", "1/3", "2/3", 0.7846], ["C", "1c", "2/3", "1/3", 0.234], ["C", "1c", "2/3", "1/3", 0.7194], ["S", "1a", 0, 0, 0.3912], ["S", "1a", 0, 0, 0.8773], ["S", "1b", "1/3", "2/3", 0.0718], ["S", "1b", "1/3", "2/3", 0.562]], "relaxed_in": "r²SCAN+rVV10", "starting_structure": "a calculated one from the Materials Project"}, "ground_state": {"method": "r²SCAN+rVV10", "program": "our DFT code", "energy_above_hull_meV_per_atom": 35, "magnetic_order": "none"}, "notes_on_the_results": {"notes": ["Part of Nb 4d lies far down, among the s bands, which pull its lower mark down to −9.7 eV, and can pull its centre too, which comes out at −4.06 eV, so neither is given as a value.", "Within 1.5 eV of the Fermi level the density of states, per eV and atom and averaged over about 0.1 eV, is highest (0.58) at the upper end of that range. Within 1.5 eV of the Fermi level it is lowest (0.19) at −0.50 eV."]}, "run_times": {"this_property": ["Our DFT code, r²SCAN+rVV10 single point with density of states (11 atoms, 432 k-points, 2,116-point k-mesh for the density of states): 33 s on 16 vCPUs (AMD EPYC)."]}}